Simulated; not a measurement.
{"property": "adsorption energy", "adsorbate": "CO", "adsorbate_name": "carbon monoxide", "adsorbate_formula": "CO", "surface": "dried amorphous SiO₂, with strained, exposed Si and 1.4 free OH per nm²", "series": ["Adsorption of light diatomic gases on dried amorphous SiO₂, with strained, exposed Si and 1.4 free OH per nm², changing the molecule", "Adsorption of CO on amorphous SiO₂, changing how the surface is ended"], "definition": "The energy of the slab with one adsorbate, less those of the relaxed clean slab and the free adsorbate, so that a negative one means binding. It has no zero-point, thermal or spin–orbit term.", "method": "Plane-wave PAW DFT, with a dipole correction and Gaussian smearing of 0.01 eV, extrapolated to none. r²SCAN+rVV10 relaxed the slabs at a cutoff of 570 eV with the Γ point. rev-vdW-DF2, RPBE-D3, HSE06-D3 and ωB97M-V are self-consistent single points on those structures, at 510 eV (570 for ωB97M-V). D3 is the dftd3 library's, with zero damping for RPBE and Becke–Johnson damping for HSE06. The free adsorbate is in a box, at Γ. The DFT code's cutoffs are the middle of a smooth edge, and its single points have its search for lower electronic states. The slab's runs have no spin, and that with the adsorbate was tested for a magnetic state.", "slab": "The slab was cut from a glass that the learned potential PET-MAD-S 1.6 quenched from the melt, and that r²SCAN+rVV10 relaxed to zero stress. Its lower part is held, and the cut bonds there are capped with H or OH. That potential chose which silanols to condense, and annealed the top, and r²SCAN+rVV10 then chose among several forms. Its cell has 58 O, 29 Si and 8 H, and one adsorbate on one side, which is 0.69 per nm².", "search": "The learned potential PET-MAD with D3 proposed poses from 80 starts and 24 further moves, and a second search proposed other sites for a product. DFT took a few steps in 13 trials, and went on to relax 7. The search was for the whole molecule, and didn't look for its reactions, whose products may lie much lower. Starts were put in contact, so a barrier may lie between the gas and a structure here.", "known_errors": "Against 14 measured energies of small molecules on hydroxylated silica, r²SCAN+rVV10 failed our check. It missed them by 0.51 eV on average (95% of their mean), mostly binding too strongly, and changes between like cases by 0.30 eV (326%). The other methods' errors in the energies were 83% in rev-vdW-DF2, 78% in RPBE-D3, 101% in HSE06-D3 and 93% in ωB97M-V. All but one of those cases set a powder against the best site of a small patch of glass, which has deep hollows and strained Si. They leave out additions across a Si–O bond, by a rule made after the first results. On quartz, the one crystal, r²SCAN+rVV10's error was 5%. In 76 adsorptions of molecules on silicon and, less often, its oxide and nitride, mostly weak ones, the mean differences from our values corrected to CCSD(T) were 8% (0.05 eV) for r²SCAN+rVV10, 10% for rev-vdW-DF2, 12% for ωB97M-V, 15% for RPBE-D3 and 17% for HSE06-D3. In 70 random cases, two searches that were at least as thorough as this one differed by over 0.05 eV in five (by up to 1.2 eV, or about 50%), and in a sixth only one of them found a minimum with the molecule whole. So a lower structure is missed in a few per cent or more. In 25 cases, 1.3 to 2 times the area moved the energy by 0.02 eV on average (1%), and 0.19 at most. In 27 cases on nine crystalline faces, a slab half as thick again moved it by 0.01 eV on average (1%) and 0.08 at most, but on rutile TiO₂(110) the thickness moved it by up to 0.3 eV (12%). ", "notes": ["This is one patch of 1.5 nm² of one glass, whose sites differ from each other and from other patches'. It has strained small rings, and hollows about 5 Å deep. Its two silanols are a vicinal pair, with no hydrogen bond. One top Si is strongly flattened, and may be unusually reactive.", "The energies here count from a higher, metastable form."], "adsorption_energy_eV": {"r²SCAN+rVV10": -0.26, "rev-vdW-DF2": -0.23, "RPBE-D3": -0.24, "HSE06-D3": -0.29, "ωB97M-V": -0.25}, "lower_product_from_another_start": {"about": "So in r²SCAN+rVV10 the whole adsorbate is at best metastable. The barrier to this wasn't calculated and may be high, and other products may lie lower.", "binding": "Its C is bonded to 1 O and 1 Si of the surface. It has gone into one of the slab's bonds. Within the slab 1 Si–O bond opened."}, "in_r²SCAN+rVV10": {"geometry": {"about": "A bond here is a distance within 0.4 Å of the sum of two covalent radii, or 0.3 Å with H.", "binding": "No atom of it is within bonding distance of the surface, and it has no ordinary hydrogen bond.", "pair_that_comes_nearest_to_a_bond_ang": {"adsorbate C to surface H": 2.2}, "height_of_its_lowest_O_over_the_outermost_O_ang": -0.3, "its_most_changed_bonds_free_and_adsorbed_ang": {"C–O": [[1.126, 1.125]]}, "largest_move_in_the_slab_but_for_H_ang": {"O": 0.08}, "shortest_distance_to_its_periodic_images_ang": 10.97}, "parts_of_the_energy_eV": {"straining_the_slab": 0.02, "straining_the_adsorbate": 0.0, "joining_the_two_in_those_shapes": -0.28}, "rVV10's_term_within_the_whole_eV": -0.12, "bader_charges_e": {"net_on_the_adsorbate's_atoms": 0.02}, "dipole_of_the_free_adsorbate_debye": 0.18, "shift_of_the_vacuum_level_on_adsorption_eV": 0.03, "vibrations": {"about": "Harmonic and unscaled. The slab is fixed. Modes against the surface are rough, and those under 100 cm⁻¹ aren't listed.", "free_per_cm": [2196], "adsorbed_per_cm": [2207, 154, 126], "change_of_zero_point_energy_on_adsorption_eV": 0.03}, "other_relaxed_structures": [{"binding": "No atom of it is within bonding distance of the surface. It accepts 1 hydrogen bond.", "energy_from_the_same_zero_eV": -0.2}], "structure": {"about": "In Å, from the slab's nearest atom, with z along the outward normal.", "cell_ang": [[12.048, 0.0, 0.0], [-0.184, 12.041, 0.0], [0.0, 0.0, 27.0]], "adsorbate": ["C 0.43 -2.14 -0.28", "O 0.78 -3.21 -0.31"], "nearest_atoms_of_the_slab": ["H 0.00 0.00 0.00", "O 0.18 0.94 0.11", "O -1.81 -2.74 -2.40", "O 0.50 -4.45 -3.25", "O -1.62 -5.05 -1.61", "O 3.01 -4.74 -2.48", "O 2.10 -2.40 -3.50", "Si 2.03 -4.04 -3.58", "Si -0.52 -5.61 -2.74", "O -3.23 -2.59 -0.51", "Si -2.72 -3.82 -1.53", "O -0.23 -1.17 -3.86"]}}, "orbital_levels_from_the_vacuum_eV": {"about": "A thin slab's edges differ from a thick crystal's, and may be those of either face. An empty level within 1.2 eV of the vacuum is left out.", "r²SCAN+rVV10": {"clean_slab_over_the_whole_zone": {"highest_filled": -8.0, "lowest_empty": -2.19}, "free_adsorbate": {"highest_filled": -9.43, "lowest_empty": -1.61}, "with_the_adsorbate_on_the_mesh": {"highest_filled": -8.03, "lowest_empty": -2.47, "shares_of_those_on_the_adsorbate": [0.0, 0.9]}}, "HSE06": {"clean_slab_over_the_whole_zone": {"highest_filled": -8.93, "lowest_empty": -2.01}, "free_adsorbate": {"highest_filled": -10.32}, "with_the_adsorbate_on_the_mesh": {"highest_filled": -8.96, "lowest_empty": -1.98, "shares_of_those_on_the_adsorbate": [0.0, 0.08]}}}, "runs_below": "They are those on the slab with its adsorbate, and any that ran out of memory. The references' had like inputs, and are left out with their warnings. The first steps were stopped after six on purpose, which the DFT code can call a failure.", "run_times": ["search for poses with the learned potential PET-MAD-S 1.6.0 and D3 (97 atoms): 956 s on 16 vCPUs (AMD EPYC).", "r²SCAN+rVV10 first steps from several poses in the DFT code, 4 runs (97 atoms): 149 to 270 s each on 8 vCPUs (AMD EPYC).", "r²SCAN+rVV10 relaxation, 6 runs (97 atoms): 37 to 141 s each on 8 vCPUs (AMD EPYC).", "relaxations with a learned potential, and not DFT (97 atoms): 24 s on one shared H100.", "r²SCAN+rVV10 forces at displaced structures, for vibrations, in the DFT code (97 atoms): 418 s on 8 vCPUs (AMD EPYC).", "r²SCAN+rVV10 single point, 3 runs (97 atoms): 101 to 160 s each on 8 vCPUs (AMD EPYC).", "rev-vdW-DF2 and RPBE single points, 2 runs (97 atoms): 38 to 42 s each on 8 vCPUs (AMD EPYC).", "HSE06 single point, 2 runs (97 atoms): 11 to 17 s each on one H200.", "ωB97M-V single point, 2 runs (97 atoms): 18 to 22 s each on one H200."]}